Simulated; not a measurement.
{"formula": "Cm2Tl3Pb3", "space_group": "Pmmm", "property": "plasma frequency and Fermi velocity", "method": {"name": "r²SCAN", "program": "The DFT code and BoltzTraP2 26.3.1", "known_error": "In our tests on 28 metals, its plasma frequencies missed the measured ones by 13% in the median and were mostly too high, most of all in the magnets Fe and FeSn, at 1.7 and 2.6 times the measured."}, "notes": ["BoltzTraP2 interpolated the bands from 3900 irreducible k-points. The sums over the Fermi surface are at 300 K, without spin–orbit coupling. The plasma frequency is Drude's, unscreened. All electrons are taken to have one mean free path λ, which isn't calculated. Correlations that make electrons heavier are left out.", "In reality an actinide's 5f bands are much changed by spin–orbit coupling and by correlation, which are left out, so these figures are only a rough guide wherever those bands reach the Fermi level.", "These are the figures of the magnetic order that is given, and can change much with that order.", "The remaining notes are on the crystal's structure and ground state.", "Nearly all the compounds of Cm from which the hull is built are copies of like elements' compounds, so a missing competing phase is likelier than usual.", "r²SCAN can choose the wrong magnetic order in a metal."], "values": {"plasma_frequency_eV": 4.57, "rms_fermi_velocity_1e5_m_per_s": 6.57, "resistivity_times_mean_free_path_1e-16_ohm_m2": 17.2, "lowest_plasma_frequency_eV": 4.47, "highest_plasma_frequency_eV": 4.73, "resistivity_times_mean_free_path_along_best_axis_1e-16_ohm_m2": 16.2, "resistivity_times_mean_free_path_along_worst_axis_1e-16_ohm_m2": 18.3}, "structure": {"cell": {"a": 4.84, "b": 4.812, "c": 9.679}, "sites": [["Cm", "2q", 0, 0, 0.2529], ["Tl", "1b", 0.5, 0, 0], ["Tl", "1d", 0.5, 0, 0.5], ["Tl", "1e", 0, 0.5, 0], ["Pb", "1g", 0, 0.5, 0.5], ["Pb", "2t", 0.5, 0.5, 0.2478]], "relaxed_in": "r²SCAN", "starting_structure": "a calculated one, made by putting other elements into a structure from the Materials Project or the Crystallography Open Database, with its cell estimated from like compounds, by learned potentials and a fit to DFT's volumes"}, "ground_state": {"method": "r²SCAN", "program": "dft", "energy_above_hull_meV_per_atom": 0, "magnetic_order": "antiferromagnetic"}, "notes_on_the_results": {"notes": ["The plasma frequency is 4.73 eV along a, 4.49 along b and 4.47 along c, with a root mean square of 4.57. On their own k-mesh, these sums have 0.52 states per eV and atom at the Fermi level.", "The resistivity times λ is 16.2 × 10⁻¹⁶ Ω m² along a, 17.2 along b and 18.3 along c, with a harmonic mean of 17.2."]}, "run_times": {"this_property": ["r²SCAN single point with band energies, 19 runs (16 atoms, 192 k-points, spin-polarised): from 1.8 min (bands at 320 k-points) to 17 min (bands at 557 k-points) on 16 vCPUs, summing to 1.8 h.", "BoltzTraP2, band interpolation and Boltzmann transport, 5 runs (16 atoms, 14 bands): from 4 s (39 irreducible k-points) to 17 s (1,469 irreducible k-points) on 4 vCPUs (AMD EPYC), summing to 47 s.", "BoltzTraP2, band interpolation and Boltzmann transport (16 atoms, 14 bands, 3,900 irreducible k-points): 46 s on 32 vCPUs (AMD EPYC).", "Together these used 29 vCPU-hours."]}}